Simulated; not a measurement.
{"formula": "Rb3WF7", "space_group": "P4/mbm", "property": "relaxed structure and formation energy", "method": {"name": "r²SCAN+U (U = 3 eV on W)", "program": "dft", "known_error": "On oxides and halides with a U in our tests, it missed measured formation enthalpies by 0.03 eV per atom and volumes by 1% on average. Its competing phases and elements may have used any of our builds. Put on one zero, their energies agreed within 0.13 meV per atom in nine of ten, but about one magnetic run in fifty ended in another state."}, "notes": ["A learned potential took the relaxation's first steps, and DFT finished it. No distortion of lower symmetry was looked for, except any that an order of spins or orbitals brings, so the crystal may be unstable against one.", "The values with spin–orbit coupling rest on a further run, with no atom moved and the spins started along c. All the others leave it out.", "The hull is built from a list of measured and predicted phases of these elements, in the same method. Most of those were relaxed by a learned potential and then loosely by DFT, which in a few left the potential's cell as it was.", "The energies of the metals with a U, and of O₂, F₂ and Cl₂, each have a shift that is fitted to measured formation enthalpies.", "In our tests on fluorides of Cr and Co, the method favoured the metal's higher valence by about 0.2 eV per metal atom, which bears on the energy above the hull.", "A label such as Rb1 counts that element's sites, in the structure's order.", "The formation energy is relative to bcc Rb, W's fitted energy and F₂'s fitted energy.", "Our list of phases has no other structure of this formula, so none was compared.", "The formation energy isn't corrected for spin–orbit coupling.", "The gap in r²SCAN+U may be too narrow, but a U on Mo or W can also open a gap in a crystal that is really a metal.", "The magnetic orders were compared without spin–orbit coupling, which is strong on W, and can change which is lowest.", "r²SCAN+U can choose the wrong magnetic order, or give one to a crystal that really has none."], "caution": "Some of these results are doubtful; see the notes after them.", "structure": {"cell": {"a": 8.046, "c": 6.24}, "sites": [["Rb", "2a", 0, 0, 0], ["Rb", "4h", 0.1898, 0.6898, 0.5], ["W", "2d", 0, 0.5, 0], ["F", "2b", 0, 0, 0.5], ["F", "4g", 0.1718, 0.6718, 0], ["F", "8k", 0.387, 0.887, 0.2421]], "relaxed_in": "r²SCAN+U (U = 3 eV on W)", "before_relaxation": {"source": "a calculated one from the Alexandria database", "space_group": "P4/mbm", "cell": {"a": 8.493, "c": 6.073}, "sites": [["Rb", "2a", 0, 0, 0], ["Rb", "4h", 0.1962, 0.6962, 0.5], ["W", "2d", 0, 0.5, 0], ["F", "2b", 0, 0, 0.5], ["F", "4g", 0.1709, 0.6709, 0], ["F", "8k", 0.3857, 0.8857, 0.2375]]}}, "values": {"formation_energy_eV_per_atom": -2.941, "energy_above_hull_meV_per_atom": 14, "band_gap_eV": 2.36, "gap_is_direct": true, "least_direct_gap_eV": 2.36, "density_g_per_cm3": 4.71, "volume_Å3_per_atom": 18.36, "magnetic_order": "ferromagnetic", "kind_of_order_is_decided_in_this_method": false, "net_moment_μB_per_formula_unit": 2.0, "band_gap_with_spin_orbit_eV": 2.28, "dimensions_of_bonding": 3, "is_polar": false, "nearest_neighbours_Å": {"W–F": 1.95, "Rb–F": 2.76}, "neighbours": {"Rb1": "14 F (4 at 2.98, 2 at 3.12 and 8 at 3.58 Å)", "Rb2": "10 F at 2.76 to 3.13 Å", "W": "6 F (2 at 1.95 and 4 at 1.98 Å) [WF₆ octahedron, angles 81 to 99°]", "F1": "6 Rb (4 at 2.93 and 2 at 3.12 Å)", "F2": "1 W at 1.95 Å and 4 Rb (2 at 2.98 and 2 at 3.13 Å)", "F3": "1 W at 1.98 Å and 5 Rb (1 at 2.76, 2 at 2.98 and 2 at 3.58 Å)"}, "shortest_distances_of_other_pairs_Å": {"Rb–W": 3.79}, "lowest_mixture_of_other_formulas": [{"formula": "Rb2WF6", "space_group": "P-3m1", "share_of_atoms": 0.818, "formation_energy_eV_per_atom": -2.972, "structure_is_from": "our own calculations"}, {"formula": "RbF", "space_group": "Fm-3m", "share_of_atoms": 0.182, "formation_energy_eV_per_atom": -2.881, "structure_is_from": "the Materials Project"}], "energy_above_that_mixture_meV_per_atom": 14}, "notes_on_the_results": {"notes": ["The lowest orders that were compared lie within 1 meV per magnetic atom of each other, so in this method the crystal would order only below about 10 K, if at all, unless other pairs of spins couple more strongly.", "The relaxed crystal is itself among the listed phases, one built by analogy.", "The magnetic order is undecided, since the lowest states are too close to rank with confidence.", "Occupations of the d shells' natural orbitals, out of 1 for each spin, with U = 3 eV on W: W, majority 0.99, 0.98, 0.28, 0.27, 0.20 and minority 0.26, 0.25, 0.18, 0.14 × 2.", "The electrons with a U may settle in several states, and this is the lowest that a search found in this cell.", "The band gap is direct, at Z. Both edges of the gap belong to the majority spin."]}, "run_times": {"relaxation_and_ground_state": ["The learned potential PET-MAD, first guess at the structure, which DFT may not use (22 atoms): 12 s on 4 vCPUs (AMD EPYC).", "r²SCAN+U single point, 11 runs: from 12 s (22 atoms, 16 k-points, light settings) to 57 s (44 atoms, 8 k-points, spin-polarised, light settings) on 4 vCPUs (Intel Xeon), summing to 5.3 min.", "r²SCAN+U single point, 2 runs (22 atoms, 96 k-points, spin-polarised): 9 to 21 s each on 16 vCPUs.", "r²SCAN+U search for the lowest filling of the orbitals, 2 runs (22 atoms, 8 k-points, spin-polarised, light settings): 15 s to 3.0 min each on 4 vCPUs (Intel Xeon).", "r²SCAN+U relaxation (22 atoms, 24 k-points, spin-polarised, 5 steps): 18 s on 16 vCPUs (Intel Xeon).", "r²SCAN+U single point with band energies, 3 runs (22 atoms, spin-polarised): from 9 s (16 k-points, bands at 12 k-points) to 38 s (96 k-points, bands at 59 k-points) on 16 vCPUs, summing to 65 s.", "r²SCAN+U+SOC single point with band energies (22 atoms, 16 k-points, bands at 12 k-points): 46 s on 16 vCPUs (Intel Xeon).", "Together these used 77 vCPU-minutes."]}}